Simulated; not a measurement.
{"step": "H2* → 2 H*", "covered_by": "chd*, 3 in the cell, or 1.8 a nm²", "abbreviations": {"chd": "1,3-cyclohexadiene, C6H8"}, "face": "Ru(10-15)", "about": "Part of a network of reactions for the thermal atomic layer deposition of Ru on itself. The slab was cut from the crystal at rev-vdW-DF2's lattice (a = 2.711, c = 4.276 Å), and is 7.2 Å thick, with its lowest 50% of atoms held. It has narrow (0001) terraces, between steps of both close-packed sorts. In rev-vdW-DF2's tests of this slab with Cl, CO and an adatom, a finer k-mesh than the energies' moved an energy of adsorption by up to 0.01 eV (0.6%), a wider cell (where the site was the same) by 0.01 eV (0.6%), and more held layers by 0.13 eV (7.0%), where the percentages are of those energies' mean size.", "method": "Plane-wave PAW DFT in our DFT code. rev-vdW-DF2 made the structures and vibrations, from starts that learned potentials proposed, and r²SCAN+rVV10, optB88-vdW and RPBE are single points on those structures. optB88-vdW is close kin to rev-vdW-DF2, so their agreement shows little. RPBE has no dispersion, so it binds large fragments too weakly, to the slab and to each other. A star marks what is adsorbed. Energies are electronic, with no zero-point energy unless they say so. PET-MAD ran with D3 dispersion. The slab is Ru100, with its lowest 50 atoms held, in a cell of 1.69 nm² by 25 Å, with a dipole correction. Its k-mesh is 2×2 shifted for structures and 2×2 shifted for energies, which are extrapolated from a Gaussian smearing of 0.2 eV. Each energy had a search for lower electronic states. rev-vdW-DF2's also tested for a magnet, and the other methods have spin only where it found one. In a bond or a structure the slab's atoms are marked (s) and the layer's (l), and z is from the slab's highest atom under the layer alone. Atoms count as bonded within 1.22 times the sum of their covalent radii plus 0.1 Å, and hollows of different stacking aren't told apart. Wavenumbers are with the slab held still, so by the reduced mass the stretch of a bond to one of its atoms is too low, by up to about half where that atom is much the lighter. The layer is held still too, so the stretch of a heavy atom's bond to one of its light atoms can be several times too low. The layer's copies are spectators, and whatever the equation names is added to them. Every structure has that same count, which stay whole on the slab but are arranged anew, and its energy is taken against the layer alone, as its own search arranged it, which needn't be the lowest way. What is added can squeeze the spectators into the rest of a small cell, which can cost more than on a wide face at this coverage. Only a metal atom that is added, bare or in a complex, may bond to spectators, and not if one of its ligands is their like. Any other bond to one counts as another species, and so as another step. Whether such a layer would form, or last at a process's temperature, isn't tested here. Each reactant and product is at its lowest found, in a cell of its own with the whole layer. But H2* was sought by landing the free molecule, so a lower form may lie behind a barrier. A path may pass through such a form, and the values still count from the given one.", "the_layer_alone_in_rev-vdW-DF2": {"copies_by_their_bonds": {"C to 1 Ru (×4)": 2, "C to 1 Ru (×4); H to 1 Ru": 1}}, "search": "The learned potential PET-MAD began 18 scans and 40 guesses with the bonds half made, tried tops in 64 further arrangements of the spectators, and refined the lowest. DFT tried 4 of its lowest paths, and a lower one may exist. Moves between sites, of the spectators too, are taken to be faster than the step.", "known_errors": ["Against 15 barriers of small molecules on Ru, Rh, Ir and NiAl, derived from measurements (three are those of functionals that match molecular beams, one of them RPBE), the mean absolute error was 0.41 eV (46% of the mean size) in rev-vdW-DF2, 0.50 (55%) in r²SCAN+rVV10, 0.35 (39%) in optB88-vdW and 0.16 (18%) in RPBE. On average rev-vdW-DF2 put the 7 from the gas 0.56 eV (77%) too low, the 5 splittings on the surface 0.29 eV (31%) too low and the 3 recombinations 0.28 eV (22%) too high. In rev-vdW-DF2, 29 differences between them of over 0.2 eV (0.87 on average) were 58% off, and 86% had the right sign. So rev-vdW-DF2 missed our pass mark (0.2 eV and 25%, with differences under 50% off and 85% right in sign). RPBE met it. Trends between faces are barely tested. No measured case had a halogen, a precursor or a large ligand, or was on Mo or a silicide.", "That check is of clean faces. Among spectators only two values were checked, water's binding among O on Ru and CO's barrier to burning among O on Rh (with 0.44 of a layer, against the measured 0.5), and the mean absolute error was 0.18 eV (20% of the mean size) in rev-vdW-DF2, 0.33 (37%) in r²SCAN+rVV10, 0.18 (21%) in optB88-vdW and 0.27 (30%) in RPBE. These are too few for a pass.", "A lower arrangement may exist. A fragment that is no step's reactant has seldom had such a start.", "Of 161 random states and tops on covered faces, a search twice as long from another seed found one lower by over 0.1 eV for 29 (18%), by 1.12 eV at most, and only a higher one for 25. It found one for 1 of the 2 that had none.", "In 14 random cases with no spin in the narrower cells, VASP's r²SCAN+rVV10 gave the saddles' heights over their two ends within 0.008 eV of this program's on average (1.0% of their mean size), and 0.04 eV at worst."], "outcome": "The top is a saddle that was converged on DFT's forces, with a negative curvature along its mode. DFT relaxations from its two sides gave the structures before and after it. Those could stop at 0.05 eV/Å, so either may be a shelf and no true minimum.", "top_above_the_reactants_eV": {"covered": {"rev-vdW-DF2": 0.01, "r²SCAN+rVV10": 0.0, "optB88-vdW": 0.02, "RPBE": 0.01, "range": "0.02 eV, of values near zero (0.02 eV without RPBE)"}, "clean": {"rev-vdW-DF2": 0.11, "r²SCAN+rVV10": 0.07, "optB88-vdW": 0.12, "RPBE": 0.13}}, "top_above_the_free_molecule_eV": {"covered": {"rev-vdW-DF2": -0.54, "r²SCAN+rVV10": -0.71, "optB88-vdW": -0.46, "RPBE": -0.33, "range": "0.38 eV, 75% of their mean size (0.25 eV without RPBE)", "signs": "agree"}, "clean": {"rev-vdW-DF2": -0.5, "r²SCAN+rVV10": -0.69, "optB88-vdW": -0.42, "RPBE": -0.28}}, "top_above_the_products_eV": {"covered": {"rev-vdW-DF2": 0.74, "r²SCAN+rVV10": 0.81, "optB88-vdW": 0.69, "RPBE": 0.66, "range": "0.15 eV, 21% of their mean size (0.12 eV without RPBE)"}, "clean": {"rev-vdW-DF2": 0.78, "r²SCAN+rVV10": 0.82, "optB88-vdW": 0.79, "RPBE": 0.77}}, "reaction_energy_eV": {"covered": {"rev-vdW-DF2": -0.73, "r²SCAN+rVV10": -0.82, "optB88-vdW": -0.68, "RPBE": -0.65, "range": "0.17 eV, 24% of their mean size (0.14 eV without RPBE)", "signs": "agree"}, "clean": {"rev-vdW-DF2": -0.68, "r²SCAN+rVV10": -0.75, "optB88-vdW": -0.67, "RPBE": -0.64}}, "rise_of_the_top_from_the_clean_face_eV": {"rev-vdW-DF2": -0.04, "r²SCAN+rVV10": -0.02, "optB88-vdW": -0.04, "RPBE": -0.05, "range": "0.03 eV, of values near zero (0.02 eV without RPBE)", "signs": "too near zero to tell"}, "entrance": "PET-MAD pressed the molecule through the layer onto the slab and lifted it off in several ways, and DFT relaxed only the highest point of the lowest one or two, with the height of its centre held and springs that keep its bonds from stretching far, which can raise it. A point whose layer then moved by over 0.8 Å is passed over, so the easiest way in may be lower. It lay 5.2 Å from the slab, and at -0.04 eV against the free molecule in rev-vdW-DF2. So no clear barrier over the gas was seen, but the potential may hide one further in. The layer moved by up to 0.5 Å in that relaxation, so a point further in may lie higher.", "rates": {"about": "By transition-state theory, at kT/h over the highest in free energy of the top and the two sides, with no tunnelling, diffusion or count of equivalent paths. Where two fragments meet, a constant is per site, and is to be multiplied by both coverages. The adsorbate's atoms vibrate harmonically on a rigid slab, with imaginary modes and those under 50 cm⁻¹ raised to that, which understates the entropy of what is loosely bound. They leave out the layer's own vibrations and the entropy of its arrangements.", "°C": [200, 300, 400], "forward": "In every method its free energy only falls, so it's at the theory's ceiling of kT/h, about 1e13 per s.", "backward": {"rev-vdW-DF2_zero_point_change_to_the_top_eV": -0.04, "rev-vdW-DF2_prefactor_over_the_top_at_300_°C_per_s": "3.5e+13", "log10_rate_constant_per_s": {"rev-vdW-DF2": [5.5, 7.0, 8.1], "r²SCAN+rVV10": [4.6, 6.3, 7.5], "optB88-vdW": [6.1, 7.5, 8.5], "RPBE": [6.4, 7.7, 8.7], "range": [1.8, 1.4, 1.2], "range_without_RPBE": [1.5, 1.2, 1.0]}}, "from_the_gas": {"about": "Of an ideal gas that is trapped at every collision, and then either leaves or takes this step, on 15 sites a nm². It assumes a free way to where the path begins, which may be a ready hole in the layer, so the real chance may be orders of magnitude lower.", "collisions_per_site_and_s_at_10_Pa": [57000.0, 52000.0, 48000.0], "log10_chance_per_collision_if_the_way_in_is_free": {"rev-vdW-DF2": [0.0, 0.0, 0.0], "r²SCAN+rVV10": [0.0, 0.0, 0.0], "optB88-vdW": [0.0, 0.0, 0.0], "RPBE": [0.0, 0.0, 0.0], "range": [0.0, 0.0, 0.0], "range_without_RPBE": [0.0, 0.0, 0.0]}}}, "in_rev-vdW-DF2": {"apart": {"H2*": "H to 1 Ru (×2)", "H*": "H to 3 Ru"}, "along_the_path": {"before": {"eV_against_the_top_on_the_structures_mesh": -0.01, "parting_H1–H2_Å": 0.94, "bonded": "H to 1 Ru (×2)"}, "top": {"eV_against_the_top_on_the_structures_mesh": 0.0, "parting_H1–H2_Å": 1.07, "bonded": "H to 1 Ru (×2)"}, "after": {"eV_against_the_top_on_the_structures_mesh": -0.68, "parting_H1–H2_Å": 2.74, "bonded": "H to 2 Ru (×2)"}}, "at_the_top": {"bonds_to_the_slab_Å": {"H1–Ru(s)": [1.69], "H2–Ru(s)": [1.7]}, "bader_charge_e": -0.17, "bader_charges_e": {"H1": -0.09, "H2": -0.08}, "work_function_eV": {"the_layer_alone": 3.94, "with_it": 3.93}, "wavenumbers_cm-1": "588i 199 258 482 1787 1816", "to_the_nearest_spectators_Å": ["H2–H(l) 3.70", "H2–H(l) 3.75", "H1–H(l) 3.92"], "structure_Å": "H1 0.00 0.00 1.59; H2 -0.60 0.88 1.47; Ru(s) -0.48 0.10 -0.04; H(l) -3.82 -0.78 2.25; H(l) 2.55 2.88 1.08; H(l) 1.66 -3.44 2.46"}}, "notes": ["Some of the clean face's values are from a cell of another width."], "doubts": ["Some of these results are doubtful; see the notes after them."], "notes_on_the_results": {"doubts": ["In rev-vdW-DF2 2 of 5 starts of H2* didn't stay as they were. The lowest of those became 2 H*, 0.51 eV below the given state, which may be short-lived.", "On PET-MAD 20 of 56 starts of H2* broke up, so it may split where it reaches the slab, as most of those starts put it in a ready hole in the layer. Its state is only the lowest that stayed whole.", "On PET-MAD 29 of 40 starts of H2* on the clean face broke up, so it may split as it lands. Its state is only the lowest that stayed whole."]}, "run_times": ["a search for a fragment's layers with the learned potential PET-MAD (198 atoms): 7,000 s on 16 vCPUs (AMD EPYC).", "anneals by molecular dynamics, and relaxations with a learned potential, and not DFT (142 atoms): 116 s on one shared H100.", "relaxations with a learned potential, and not DFT (142 atoms): 2 s on one shared H100.", "rev-vdW-DF2 relaxation of a slab in our DFT code, 4 runs (142 atoms): 336 to 1,057 s each on 16 vCPUs (AMD EPYC).", "rev-vdW-DF2 single point on a slab in our DFT code, with a search for lower electronic states, 3 runs (142 to 144 atoms): 294 to 733 s each on 16 vCPUs (AMD EPYC, Intel Xeon).", "a search for a fragment's poses with the learned potential PET-MAD (102 atoms): 306 s on 16 vCPUs (AMD EPYC).", "a search for a step's saddles with the learned potential PET-MAD, 2 runs (102 to 144 atoms): 1,386 to 2,488 s each on 16 vCPUs (AMD EPYC, Intel Xeon).", "a search for a fragment's poses among spectators with the learned potential PET-MAD (144 atoms): 1,273 s on 16 vCPUs (AMD EPYC).", "rev-vdW-DF2 search for a saddle and its ends in our DFT code, with the learned potential PET-MAD choosing the steps (144 atoms): 10,419 s on 16 vCPUs (Intel Xeon).", "r²SCAN+rVV10 single point on a slab in our DFT code, with a search for lower electronic states, 2 runs (142 to 144 atoms): 556 to 765 s each on 16 vCPUs (AMD EPYC, Intel Xeon).", "optB88-vdW single point on a slab in our DFT code, with a search for lower electronic states, 2 runs (142 to 144 atoms): 76 to 100 s each on 16 vCPUs (AMD EPYC, Intel Xeon).", "RPBE single point on a slab in our DFT code, with a search for lower electronic states, 2 runs (142 to 144 atoms): 71 to 73 s each on 16 vCPUs (AMD EPYC, Intel Xeon).", "rev-vdW-DF2 force constants of an adsorbate by finite differences in our DFT code (144 atoms): 870 s on 16 vCPUs (Intel Xeon)."]}